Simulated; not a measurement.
{"formula": "CaRh3Ge7", "space_group": "R-3c", "property": "electric field gradients and quadrupole couplings", "method": {"name": "r²SCAN", "program": "dft", "known_error": "In our tests on 74 crystals, 83 quadrupole couplings of various elements lay typically 10% from the measured ones, and within 25% four times in five, though small ones can be far off."}, "notes": ["The gradients are for atoms at rest. Vzz is the tensor's principal value of largest size. A coupling is the size of eQVzz/h, for the isotope's tabulated quadrupole moment Q (Stone, IAEA, INDC(NDS)-0833, 2021). A site's number counts its element's sites in the structure's order."], "caution": "Some of these results are doubtful; see the notes after them.", "structure": {"cell": {"a": 7.878, "c": 20.66}, "sites": [["Ca", "6b", 0, 0, 0], ["Rh", "18e", 0.3182, 0, 0.25], ["Ge", "6a", 0, 0, 0.25], ["Ge", "36f", 0.0139, 0.2087, 0.136]], "relaxed_in": "r²SCAN", "starting_structure": "a calculated one from the Alexandria database"}, "values": {"sites": {"Ca": {"Vzz_1e21_V_per_m2": 1.16, "asymmetry": 0.0, "Vzz_axis": "along c", "isotope": "43Ca", "quadrupole_coupling_size_MHz": 1.14, "highest_NQR_line_MHz": 0.245}, "Rh": {"Vzz_1e21_V_per_m2": -3.26, "asymmetry": 0.5}, "Ge1": {"Vzz_1e21_V_per_m2": 11.6, "asymmetry": 0.0, "isotope": "73Ge", "quadrupole_coupling_size_MHz": 55.1, "highest_NQR_line_MHz": 9.18}, "Ge2": {"Vzz_1e21_V_per_m2": 11.4, "asymmetry": 0.52, "isotope": "73Ge", "quadrupole_coupling_size_MHz": 54.2, "highest_NQR_line_MHz": 8.84}}}, "ground_state": {"method": "r²SCAN", "program": "dft", "energy_above_hull_meV_per_atom": 33, "magnetic_order": "none"}, "notes_on_the_results": {"notes": ["At Rh, Ge1 and Ge2, a coarser mesh of k-points may change the gradient by up to a quarter, or by 0.04 × 10²¹ V/m² where it is small."]}, "run_times": {"this_property": ["r²SCAN single point with electric field gradients, 2 runs (22 atoms): 22 s (8×8×8 k-mesh) and 23 s (320 k-points) on 16 vCPUs (Intel Xeon)."]}}